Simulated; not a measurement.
{"formula": "AgGaSeS", "space_group": "Cc", "property": "Pockels effect", "method": {"name": "r²SCAN perturbation theory for χ⁽²⁾, the Raman tensors, the Born charges and the vibrations at Γ, in a clamped cell at 0 K and at low optical frequency", "program": "The DFT code, with our own scripts for combining those by Veithen, Gonze and Ghosez's formula", "known_error": "In our tests on three crystals whose gaps in r²SCAN are under 1.5 eV, CdSe's r was 0.9 times the measured one, GaAs's 1.4 times, and CuCl's had the wrong sign."}, "notes": ["r is in Voigt's notation, with x along a, y along b and z normal to both. Symmetry gives the entries that aren't listed, and all change sign in the inverted crystal.", "Each largest value is over all polarisations of the light and directions of the field. The field's sense, which isn't given, is the one that makes r positive, and its parts' signs follow that.", "A field E changes the refractive index n by −n³rE/2.", "The electrons' and the ions' parts are given for the six largest entries only.", "The remaining notes are on the crystal's structure and ground state.", "r²SCAN puts Cu's and Ag's filled d levels too high, so such a compound's gap is typically 0.6 to 1.1 eV too narrow, and can close."], "values": {"largest_r_pm_per_V": 4.42, "largest_n3r_pm_per_V": 83.6, "largest_n3r_over_the_permittivity_along_the_field_pm_per_V": 8.37, "of_the_largest_r": {"light_polarised": "at θ = 51° from z and φ = 0° from x", "field": "at θ = 53° from z and φ = 0° from x", "electrons_part_pm_per_V": 3.06, "ions_part_pm_per_V": 1.36, "clamped_permittivity_along_the_field": 9.99, "vibrations_that_give_most": [{"frequency_cm-1": 217, "part_pm_per_V": 0.74, "kinetic_energy": "70% on S, 15% on Ga and 11% on Ag"}, {"frequency_cm-1": 301, "part_pm_per_V": 0.72, "kinetic_energy": "69% on S and 29% on Ga"}, {"frequency_cm-1": 247, "part_pm_per_V": -0.44, "kinetic_energy": "52% on Se, 36% on Ga and 11% on S"}]}, "r_pm_per_V": {"r51": 3.56, "r42": -3.41, "r13": 3.33, "r23": -3.26, "r53": 0.72, "r31": 0.54, "r11": -0.3, "r21": 0.19, "r62": 0.18, "r33": -0.11}, "electrons_parts_pm_per_V": {"r51": 2.31, "r42": -2.12, "r13": 2.21, "r23": -2.04, "r53": 0.68, "r31": 0.64}, "ions_parts_pm_per_V": {"r51": 1.25, "r42": -1.29, "r13": 1.12, "r23": -1.21, "r53": 0.05, "r31": -0.1}, "refractive_indices_for_light_polarised": {"at θ = 27° from z and φ = 180° from x": 2.586, "along b": 2.648, "at θ = 63° from z and φ = 0° from x": 2.667}}, "structure": {"cell": {"a": 8.315, "b": 8.338, "c": 6.71, "beta": 127.41}, "sites": [["Ag", "4a", 0, 0.1449, 0], ["Ga", "4a", 0.0147, 0.3787, 0.5024], ["Se", "4a", 0.1504, 0.1361, 0.746], ["S", "4a", 0.1206, 0.3995, 0.2571]], "relaxed_in": "r²SCAN", "starting_structure": "a calculated one from the Materials Project"}, "ground_state": {"method": "r²SCAN", "program": "dft", "energy_above_hull_meV_per_atom": 3, "magnetic_order": "none"}, "notes_on_the_results": {"notes": ["The electrons' response keeps r²SCAN's own gap, which is about 1.2 eV on its k-mesh, though a mesh can miss the band edges. The cell is clamped, as above its acoustic resonances, so the part that a piezoelectric strain adds is left out.", "The product n³r is largest for about the same light and field as r.", "The ratio of n³r to the clamped permittivity along the field is largest for about the same light and field as r."]}, "run_times": {"this_property": ["r²SCAN DFPT Raman tensors and χ⁽²⁾ with their ground state (8 atoms, 4×4×4 k-mesh, 648-point k-mesh for the density and further k-points of its own for the field's response): 14 min on 16 vCPUs (AMD EPYC).", "r²SCAN DFPT Γ-point phonons, permittivity and Born charges with their ground state (8 atoms, 120 k-points, 420-point k-mesh for the density and further k-points of its own for the field's response): 7 s on one H100 GPU.", "Together these used 3.7 vCPU-hours and 7 s of an H100."]}}